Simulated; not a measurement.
{"formula": "EuIrSi3", "space_group": "I4mm", "property": "orbital make-up of the electronic states", "method": {"name": "r²SCAN, with Löwdin's projections of the states", "program": "our DFT code", "known_error": "In our tests on 61 crystals, our DFT code and VASP agreed within 0.05 eV on a centre and 1 point on a share nine times in ten, but another choice of orbitals often changes a share by 10 to 60% of itself, and typically moves a centre by 0.1 eV, or by 0.3 for an early metal's d and 0.7 for a metal's p."}, "notes": ["Our DFT code projects the states on free atoms' orbitals, made orthogonal by Löwdin's method, and our own script averages over energy, so counts and shares are approximate.", "A shell's centre is the mean energy of the middle 80% of its filled states, over all its element's atoms, and its marks are the means around their 10% and 90% points. Its count includes its share of the bonds, so a formally empty shell has one too.", "Energies are from the Fermi level, and states are counted down to −12 eV, or −17 for Eu 5d and Si 3p. A shell may have gaps between its marks, so its centre is a mean and needn't be a level. Weight in a distant band can pull a mark far out, and the centre too.", "Densities of states are of both spins, and are converged to about 5%, except beside narrow peaks and in dips. Those at the Fermi level are averaged over about 0.1 eV, so beside a steep edge they take in its tail.", "The rest of the states lies in shells that aren't named, such as most elements' outer s, or in no orbital, as between the atoms. Most metals' empty p shells aren't projected on, so their neighbours' counts and shares take in part of that weight.", "The d shell of Eu is wide enough to take in part of the neighbours' states, so its weight in the filled states and at the Fermi level can be too high.", "These states are calculated without spin–orbit coupling, which would split Eu 4f and Ir 5d.", "The remaining notes are on the crystal's structure and ground state.", "r²SCAN puts Eu's filled 4f levels too high, which narrows the gap of a compound of divalent Eu or closes it, and its volume can be 5% too small. It also binds trivalent Eu too weakly, by about 0.6 eV for each Eu atom beyond its usual error, in our test against measurement.", "r²SCAN can choose the wrong magnetic order in a metal."], "values": {"filled_shells": {"Eu 5d": {"electrons_per_atom": 2.0, "centre_eV": -3.69, "lower_mark_eV": -9.4, "upper_mark_eV": -0.6}, "Eu 4f": {"electrons_per_atom": 6.7, "centre_eV": -0.4, "lower_mark_eV": -0.7, "upper_mark_eV": -0.2}, "Ir 5d": {"electrons_per_atom": 8.1, "centre_eV": -3.65, "lower_mark_eV": -5.9, "upper_mark_eV": -1.5}, "Si 3p": {"electrons_per_atom": 2.6, "centre_eV": -3.91, "lower_mark_eV": -8.4, "upper_mark_eV": -1.0}}, "states_at_the_fermi_level_per_eV_per_atom": 0.45, "mean_states_per_eV_per_atom_in_ranges_from_the_fermi_level": {"−1.5 to 0 eV": 1.3, "−0.3 to 0 eV": 1.36, "0 to 0.3 eV": 0.33, "0 to 1.5 eV": 0.29}, "shares_at_the_fermi_level_percent": {"Eu 4f": 46, "Si 3p": 23, "Ir 5d": 10, "Eu 5d": 9, "the rest": 12}, "states_at_the_fermi_level_per_eV_per_atom_of_its_element": {"Eu 5d": 0.2, "Eu 4f": 1.03, "Ir 5d": 0.23, "Si 3p": 0.17}}, "structure": {"cell": {"a": 4.224, "c": 9.862}, "sites": [["Eu", "2a", 0, 0, 0], ["Ir", "2a", 0, 0, 0.3468], ["Si", "2a", 0, 0, 0.586], ["Si", "4b", 0, 0.5, 0.2379]], "relaxed_in": "r²SCAN", "starting_structure": "a calculated one from the Materials Project"}, "ground_state": {"method": "r²SCAN", "program": "our DFT code", "energy_above_hull_meV_per_atom": 0, "magnetic_order": "antiferromagnetic"}, "notes_on_the_results": {"notes": ["Within 1.5 eV of the Fermi level the density of states, per eV and atom and averaged over about 0.1 eV, is highest (3.65) at −0.35 eV. It stays above half of that from −0.58 to −0.23 eV. Within 1.5 eV of the Fermi level it is lowest (0.26) at +1.20 eV.", "The remaining notes are on the crystal's structure and ground state.", "Spin–orbit coupling takes the ground state's density of states at the Fermi level from 0.45 to 0.57 per eV per atom."]}, "run_times": {"this_property": ["Our DFT code, r²SCAN single point with density of states (10 atoms, 324 k-points, 1,792-point k-mesh for the density of states, spin-polarised): 28 s on 16 vCPUs (AMD EPYC)."]}}